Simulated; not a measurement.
{"formula": "Ca4Pd3Pt", "space_group": "P4/mmm", "property": "Bader charges", "method": {"name": "r²SCAN, with Bader's analysis of the density", "program": "our DFT code", "known_error": "In our tests on over 100 crystals, our DFT code's and VASP's mean charges of an element differed by 0.01 e in the median, and by about 0.3 e at most, in perchlorates, where our DFT code's match a calculation with all the electrons."}, "notes": ["Sites are numbered by element in the order of the structure's list, and are given only where an element's atoms differ by 0.05 e or more.", "A Bader charge is not an oxidation state: in a salt it's usually smaller, and in an alloy it also counts how the atoms share the space.", "Our own script averages the atoms' charges, and gives any maximum of the density on a bond between two like atoms of a non-metal or metalloid to those atoms.", "Electrons between the atoms, as in an electride, count as an atom's unless the density has a maximum there.", "The values leave out spin–orbit coupling."], "structure": {"cell": {"a": 4.938, "c": 6.987}, "sites": [["Ca", "4i", 0, 0.5, 0.2532], ["Pd", "1a", 0, 0, 0], ["Pd", "1b", 0, 0, 0.5], ["Pd", "1c", 0.5, 0.5, 0], ["Pt", "1d", 0.5, 0.5, 0.5]], "relaxed_in": "r²SCAN", "starting_structure": "a calculated one from the Alexandria database"}, "values": {"mean_charges_e": {"Ca": 1.34, "Pd": -1.25, "Pt": -1.63}, "charges_of_unlike_sites_e": {"Pd1": -1.33, "Pd2": -1.18, "Pd3": -1.23}, "mean_basin_volumes_Å3": {"Ca": 13.2, "Pd": 28.6, "Pt": 31.6}}, "ground_state": {"method": "r²SCAN", "program": "our DFT code", "energy_above_hull_meV_per_atom": 14, "magnetic_order": "none"}, "run_times": {"this_property": ["Our DFT code, r²SCAN single point with Bader charges (8 atoms, 490 k-points): 16 s on 4 vCPUs (AMD EPYC)."]}}